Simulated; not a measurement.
{"formula": "MgAs2", "space_group": "I4_122", "property": "Seebeck coefficient against doping and temperature", "of": {"carriers": "electrons"}, "method": {"name": "Boltzmann equation at a constant relaxation time, on r²SCAN's bands with spin–orbit coupling", "program": "The DFT code and BoltzTraP2 26.3.1", "known_error": "In our only tests with gaps over 1 eV in r²SCAN, on three oxides and TiCoSb, whose gaps reach 2.2 eV, it fell short of all 14 measured coefficients, typically by a third."}, "notes": ["BoltzTraP2 interpolated the bands from 101 k-points that symmetry leaves distinct, and misses further points near the edges by about 1 meV.", "Each mass is that of one parabolic band with as many electrons and the same conductivity or Seebeck coefficient.", "The values without an axis are for grains of all orientations side by side.", "While one sign of carrier conducts, the coefficient depends on how the relaxation time changes with energy, and not on its length. The second set of values has scattering in proportion to the density of states, which in doped crystals missed measurements by more, nearly always falling short, and sometimes had the wrong sign.", "Doping only moves the Fermi level in the static crystal's bands, which is crude at 10²¹ per cm³. Phonon drag and polarons are left out, and whether the crystal can be so doped or so heated isn't calculated.", "The remaining notes are on the crystal's structure and ground state.", "The gap in r²SCAN is typically 20 to 30% too narrow, by our tests."], "caution": "Some of these results are doubtful; see the notes after them.", "structure": {"cell": {"a": 7.945, "c": 4.602}, "sites": [["Mg", "4a", 0, 0, 0], ["As", "8f", 0.4432, 0.25, 0.125]], "relaxed_in": "r²SCAN", "starting_structure": "a calculated one from the Alexandria database"}, "values": {"net_doping_per_cm3": [1e+18, 1e+19, 1e+20, 1e+21], "seebeck_coefficient_microvolt_per_K": {"300 K": [-270, -106, -78, null], "600 K": [-385, -209, -138, null], "900 K": [-501, -317, -193, null]}, "seebeck_coefficient_with_scattering_by_density_of_states_microvolt_per_K": {"300 K": [-217, -62, 43, null], "600 K": [-303, -120, 12, null], "900 K": [-372, -181, -28, null]}, "seebeck_coefficient_by_axis_microvolt_per_K": {"a": {"300 K": [-269, -105, -92, null], "600 K": [-389, -216, -158, null], "900 K": [-519, -336, -215, null]}, "c": {"300 K": [-272, -108, -60, null], "600 K": [-380, -201, -110, null], "900 K": [-476, -290, -157, null]}}, "conductivity_over_relaxation_time_1e18_per_ohm_m_s": {"300 K": [0.15, 1.4, 9.1, null], "600 K": [0.13, 1.2, 8.6, null], "900 K": [0.1, 0.99, 7.9, null]}, "conductivity_over_relaxation_time_by_axis_1e18_per_ohm_m_s": {"a": {"300 K": [0.13, 1.2, 7.6, null], "600 K": [0.11, 1.0, 7.7, null], "900 K": [0.09, 0.86, 7.4, null]}, "c": {"300 K": [0.21, 2.0, 12, null], "600 K": [0.18, 1.7, 11, null], "900 K": [0.13, 1.2, 8.8, null]}}, "undoped_seebeck_coefficient_microvolt_per_K": {"600 K": -467, "900 K": -384}, "undoped_seebeck_coefficient_with_scattering_by_density_of_states_microvolt_per_K": {"600 K": -862, "900 K": -587}, "undoped_seebeck_coefficient_by_axis_microvolt_per_K": {"a": {"600 K": -608, "900 K": -490}, "c": {"600 K": -325, "900 K": -261}}, "undoped_conductivity_over_relaxation_time_1e18_per_ohm_m_s": {"600 K": 3e-05, "900 K": 0.0026}, "undoped_conductivity_over_relaxation_time_by_axis_1e18_per_ohm_m_s": {"a": {"600 K": 2.3e-05, "900 K": 0.0021}, "c": {"600 K": 4.5e-05, "900 K": 0.0036}}, "undoped_carriers_of_each_sign_per_cm3": {"600 K": 160000000000000.0, "900 K": 1.8e+16}, "fermi_level_above_the_conduction_band_bottom_eV": {"300 K": [-0.01, 0.08, 0.28, null], "600 K": [-0.09, 0.05, 0.24, null], "900 K": [-0.22, -0.03, 0.19, null]}, "conductivity_mass_in_electron_masses": {"300 K": [0.18, 0.2, 0.31, null], "600 K": [0.21, 0.23, 0.33, null], "900 K": [0.27, 0.28, 0.36, null]}, "seebeck_mass_in_electron_masses": {"300 K": [0.17, 0.18, 0.58, null], "600 K": [0.21, 0.24, 0.59, null], "900 K": [0.35, 0.39, 0.65, null]}, "highest_power_factor_over_relaxation_time_1e10_W_per_m_K2_s": {"300 K": 9.7, "600 K": 26, "900 K": 46}, "doping_at_that_power_factor_per_cm3": {"300 K": 2e+20, "600 K": 3e+20, "900 K": 5e+20}, "seebeck_coefficient_at_that_power_factor_microvolt_per_K": {"300 K": -73, "600 K": -104, "900 K": -120}, "with_a_coefficient_of_at_least_100_microvolt_per_K": {"highest_power_factor_over_relaxation_time_1e10_W_per_m_K2_s": {"300 K": 1.7}, "doping_at_that_power_factor_per_cm3": {"300 K": 7e+18}, "seebeck_coefficient_at_that_power_factor_microvolt_per_K": {"300 K": -131}}, "gap_of_these_bands_eV": 1.16}, "ground_state": {"method": "r²SCAN", "program": "dft", "energy_above_hull_meV_per_atom": 46, "magnetic_order": "none"}, "notes_on_the_results": {"notes": ["The bands have a gap of 1.16 eV, against a gap of 1.18 eV without spin–orbit coupling.", "Within 0.3 eV of their bottom, the conduction bands have minima at the zone-boundary point k = (1, 0, 0) (one valley). Here k is in the reciprocal axes of the conventional cell. Valleys with a barrier of under 15 meV between them count as one.", "The undoped values hang on the gap, and the coefficient above all on the assumption that electrons and holes have the same relaxation time. At 600 and 900 K they hold only for a perfect crystal, since a real one's defects can outnumber so few carriers. At 600 K the coefficient can be tens of μV/K off, since the sums count no state over 18 kT from the Fermi level. At 300 K the gap is too wide for the sums to give them.", "A null Seebeck coefficient at one doping is where the Fermi level would lie over 0.5 eV beyond the gap, which wasn't calculated.", "The highest power factor is sought among the dopings of 10¹⁷ to 10²¹ per cm³ that give the coefficient the carriers' own sign, and leave the Fermi level within 0.5 eV of the gap. At 300 K its coefficient is under 100 μV/K in size, so the carriers' own conduction of heat would leave a poor thermoelectric.", "The remaining notes are on the crystal's structure and ground state.", "Only estimates put some other structures of this formula higher, so one may still be lower. They rest on stored DFT results in the DFT code's r²SCAN+rVV10, shifted by a fit to the scale of the DFT code's r²SCAN. Only the shift depends on structures that a learned potential relaxed."]}, "run_times": {"this_property": ["r²SCAN+SOC single point with band energies, 2 runs (6 atoms, 81 k-points): 6 s (bands at 36 k-points) and 8 s (bands at 54 k-points) on 16 vCPUs (AMD EPYC).", "r²SCAN+SOC single point with band energies, 2 runs (6 atoms, 81 k-points): 17 s (bands at 8 k-points) and 24 s (bands at 31 k-points) on 4 vCPUs (AMD EPYC).", "BoltzTraP2, band interpolation and Boltzmann transport (6 atoms, 14 bands, 101 irreducible k-points): 11 s on 4 vCPUs (Intel Xeon).", "BoltzTraP2, band interpolation and search for valleys (6 atoms, 14 bands, 101 irreducible k-points): 6 s on 4 vCPUs (Intel Xeon).", "Together these used 7.6 vCPU-minutes."]}}